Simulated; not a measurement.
{"material": "amorphous Ge₃₂As₁₄Se₅₄", "family": "infrared chalcogenide glasses", "design": {"base": "Se", "second": "As", "second_percent": 14, "third": "Ge", "third_percent": 32, "fourth": null, "fourth_percent": 0}, "nominal_atomic_percent": {"As": 14.0, "Ge": 32.0, "Se": 54.0}, "method": "One cell of this glass, which learned potentials quenched from the melt and DFT then relaxed. One cell's values scatter about the glass's. The melts were cooled under a load, which was chosen to bring six trial glasses near their measured densities. So fast a quench leaves more disorder than a real glass has, and the composition may really crystallise or unmix. VASP then calculated the cells in r²SCAN+rVV10 at one k-point, without spin. A cell counts as relaxed if no force is over 0.15 eV/Å. A learned potential proposes how the ions follow a strain or a field, and directions in which it slides are pinned. That can leave one cell's modulus a fifth too high. The moduli are Voigt's averages, an upper bound. Neighbours are counted within 0.4 Å of the sum of their covalent radii but not across four-membered rings, and their means are over the atoms. The mean bond length averages each kind of bond's median. The formation energy is from the elements' crystals and molecules, whose runs had their own cutoff and k-meshes, with no correction. The electrons' responses are plain r²SCAN's. The spectrum is of independent electrons on a finer mesh, with the empty bands raised by HSE06's shift. Tauc's line is fitted where α is 100,000 to 400,000 per cm. The index is at 1550 nm, from that spectrum alone. The index leaves out the defects' absorption, below the Tauc gap or under 0.25 eV in r²SCAN. A nearly gapless cell's index can be a fifth from the others'.", "check_against_measurements": {"summary": "Against measurements on chalcogenide films and glasses, this method's mean error, and its root-mean-square error in a change, were: density 3% low and 4% (32 cases, and 1 with no value); Young's modulus 14% low and 20% (32 cases); index 7% high and 11% (18 cases); dielectric constant κ 4% high and 24% (8 cases, and 2 with no value); Tauc gap 22% low and 29% (27 cases). Over amorphous materials of all sorts, they were 1% high and 2% for 50 bond lengths, and 1% high and 13% for 53 coordination numbers. Between like materials the Tauc gap did no better than predicting no change. There were too few cases to judge dielectric constant κ. No formation energy or thermal conductivity was compared.", "properties": {"density": {"bar": "met", "least_change_taken_as_resolved": "10%"}, "Young's modulus": {"bar": "missed, with an error in a change of 20%, against a bar of 13% and 44% for predicting no change", "least_change_taken_as_resolved": "22%"}, "refractive index": {"bar": "missed, with an error in a change of 11%, against a bar of 3.5% and 22% for predicting no change", "least_change_taken_as_resolved": "13%"}, "mean bond length": {"bar": "missed, with an error in a change of 2.7% among films, against a bar of 2% and 22% for predicting no change", "least_change_taken_as_resolved": "4%"}, "mean coordination number": {"bar": "missed, with an error in a change of 13% (15% among films), against a bar of 10% and 69% for predicting no change", "least_change_taken_as_resolved": "17%"}}, "failed": {"Tauc gap, between like materials": "an error in a change of 29%, against a bar of 9% and 24% for predicting no change"}}, "atoms_in_the_cell": {"As": 14, "Ge": 32, "Se": 54}, "density_g_per_cm3": 4.461, "youngs_modulus_gpa": 21.013, "mean_coordination": 2.76, "mean_bond_length_angstrom": 2.418, "formation_energy_ev_per_atom": -0.134, "static_dielectric_constant": 13.399, "refractive_index": 2.875, "tauc_gap_ev": 1.424, "bulk_modulus_gpa": 16.446, "shear_modulus_gpa": 8.163, "electronic_dielectric_constant": 7.88, "hse06_gap_between_levels_at_gamma_ev": 1.288, "failures": [], "structure_from_the_learned_potential": {"cubic_cell_side_angstrom": 14.056, "positions_angstrom": {"As": [[10.641, 5.563, 1.529], [7.577, 5.452, 6.336], [7.2, 4.607, 2.0], [3.231, 1.951, 13.449], [4.787, 3.638, 0.385], [7.094, 3.758, 8.051], [9.192, 5.002, 3.471], [6.021, 10.128, 1.088], [9.72, 2.599, 3.307], [3.847, 7.519, 2.785], [7.535, 2.135, 2.215], [1.184, 0.776, 3.31], [8.499, 5.75, 0.261], [12.165, 1.216, 7.924]], "Ge": [[4.148, 13.127, 5.326], [13.417, 9.031, 4.454], [1.709, 10.602, 3.406], [6.034, 10.462, 4.312], [9.348, 1.705, 10.987], [5.194, 12.001, 9.685], [7.644, 7.772, 7.165], [8.696, 9.961, 10.261], [0.596, 7.054, 6.971], [3.498, 1.575, 2.938], [11.662, 11.736, 10.707], [12.162, 11.407, 2.147], [3.733, 0.065, 9.983], [13.511, 6.475, 13.377], [0.81, 9.657, 14.049], [11.586, 9.579, 0.427], [2.151, 5.332, 12.437], [5.833, 9.853, 12.677], [8.344, 9.729, 0.359], [0.077, 3.895, 5.204], [3.335, 10.771, 10.843], [1.119, 0.77, 5.778], [9.956, 13.445, 4.72], [4.307, 7.263, 6.66], [10.898, 3.967, 12.714], [0.92, 12.422, 11.364], [9.251, 13.266, 1.328], [4.383, 3.246, 10.137], [11.026, 6.185, 7.063], [10.735, 13.295, 8.181], [10.486, 2.641, 6.925], [10.379, 9.734, 6.184]], "Se": [[3.662, 12.222, 3.224], [0.442, 11.76, 1.554], [8.99, 12.522, 6.838], [4.278, 1.757, 8.325], [5.806, 11.814, 6.317], [1.112, 10.515, 9.968], [6.023, 4.933, 9.871], [9.764, 8.627, 1.843], [9.686, 13.172, 10.36], [11.495, 6.21, 12.156], [7.833, 8.505, 12.303], [13.078, 6.128, 8.428], [11.679, 2.186, 11.393], [1.388, 0.452, 10.346], [11.423, 3.36, 0.869], [5.654, 8.392, 8.228], [2.288, 13.055, 6.82], [6.051, 7.859, 1.886], [0.79, 6.105, 4.753], [2.607, 6.584, 8.142], [5.306, 5.38, 5.569], [6.19, 12.081, 11.966], [12.551, 11.796, 8.513], [4.944, 1.501, 11.785], [8.318, 1.066, 0.181], [1.063, 7.374, 11.87], [9.402, 8.08, 8.681], [13.421, 7.852, 1.309], [9.426, 3.661, 8.876], [1.502, 2.897, 6.784], [0.391, 9.351, 6.648], [3.868, 8.868, 4.883], [11.348, 7.652, 5.076], [11.685, 4.185, 5.501], [10.963, 9.574, 11.198], [3.497, 3.89, 2.389], [8.072, 8.961, 5.134], [9.454, 11.674, 13.617], [4.239, 0.432, 0.957], [8.54, 4.149, 12.473], [0.024, 2.823, 3.08], [4.153, 8.66, 11.583], [2.914, 9.383, 1.495], [12.055, 11.202, 4.57], [8.721, 1.869, 5.483], [12.824, 0.352, 5.811], [2.165, 3.95, 10.493], [12.912, 12.665, 12.474], [2.635, 11.93, 12.905], [8.045, 12.688, 3.28], [0.515, 4.405, 13.887], [4.927, 1.269, 4.818], [4.284, 5.746, 13.374], [11.531, 13.725, 1.794]]}}, "structure_relaxed_by_dft": {"cubic_cell_side_angstrom": 14.166, "positions_angstrom": {"As": [[10.684, 5.597, 1.63], [7.587, 5.372, 6.456], [7.184, 4.539, 2.128], [3.278, 1.977, 13.65], [4.799, 3.711, 0.466], [6.975, 3.729, 8.254], [9.223, 4.985, 3.577], [6.101, 10.169, 1.044], [9.708, 2.572, 3.38], [3.886, 7.627, 2.907], [7.508, 2.062, 2.312], [1.319, 0.643, 3.381], [8.464, 5.776, 0.422], [12.171, 1.556, 7.917]], "Ge": [[4.251, 13.22, 5.404], [13.657, 9.113, 4.364], [1.71, 10.814, 3.56], [6.278, 10.565, 4.427], [9.1, 1.672, 11.342], [5.174, 12.11, 9.801], [7.779, 7.714, 7.27], [8.892, 9.864, 10.14], [0.648, 7.019, 6.852], [3.581, 1.541, 3.031], [11.741, 11.93, 10.738], [12.268, 11.46, 2.117], [3.684, 0.056, 10.173], [13.55, 6.556, 13.459], [0.907, 9.705, 0.025], [11.621, 9.68, 0.371], [2.078, 5.348, 12.581], [5.926, 9.891, 12.748], [8.421, 9.769, 0.341], [0.216, 3.991, 4.88], [3.334, 10.869, 10.979], [1.098, 0.804, 5.831], [10.063, 13.696, 4.818], [4.362, 7.313, 6.771], [10.875, 4.06, 12.811], [0.888, 12.528, 11.511], [9.334, 13.34, 1.377], [4.287, 3.269, 10.257], [11.227, 5.964, 6.566], [10.913, 13.657, 8.256], [10.461, 3.182, 6.969], [10.741, 9.701, 6.167]], "Se": [[3.803, 12.274, 3.302], [0.471, 11.787, 1.522], [9.256, 12.652, 6.919], [4.177, 1.737, 8.481], [5.916, 11.922, 6.444], [1.122, 10.627, 10.083], [5.83, 5.013, 9.948], [9.828, 8.741, 1.883], [9.761, 13.321, 10.374], [11.474, 6.333, 12.342], [7.953, 8.594, 12.356], [13.199, 5.852, 8.071], [11.509, 2.259, 11.454], [1.332, 0.436, 10.464], [11.414, 3.429, 0.841], [5.783, 8.416, 8.306], [2.366, 13.233, 6.888], [6.057, 7.883, 1.85], [1.14, 6.199, 4.619], [2.591, 6.761, 8.224], [5.355, 5.468, 5.615], [6.245, 12.142, 12.034], [12.785, 12.198, 8.634], [4.947, 1.551, 11.928], [8.346, 1.028, 0.255], [1.005, 7.353, 11.887], [9.549, 7.83, 8.8], [13.528, 7.975, 1.252], [9.129, 3.336, 9.312], [1.487, 3.013, 6.626], [0.232, 9.325, 6.7], [3.995, 8.967, 4.992], [11.535, 7.777, 4.761], [12.031, 4.226, 4.894], [11.167, 9.702, 11.103], [3.547, 3.873, 2.524], [8.245, 9.008, 5.285], [9.481, 11.76, 13.737], [4.303, 0.428, 1.016], [8.525, 4.406, 12.593], [0.126, 2.626, 2.907], [4.133, 8.748, 11.781], [2.911, 9.515, 1.704], [12.275, 11.295, 4.549], [8.856, 1.815, 5.535], [12.895, 0.428, 5.914], [2.072, 3.919, 10.682], [12.978, 12.702, 12.624], [2.7, 12.137, 12.994], [8.177, 12.772, 3.362], [0.408, 4.492, 14.042], [5.061, 1.235, 4.865], [4.178, 5.811, 13.585], [11.637, 13.777, 1.78]]}}, "run_times": ["melt and quench on a learned NEP in LAMMPS, and an anneal on PET-MAD-S 1.6, 6 runs (100 atoms): 696 to 1,117 s each on 4 vCPUs (AMD EPYC, Intel Xeon).", "r²SCAN+rVV10 relaxation in VASP, 6 runs (100 atoms): 762 to 1,647 s each on 16 vCPUs (AMD EPYC, Intel Xeon).", "r²SCAN response to a field in VASP, 3 runs (100 atoms): 1,469 to 1,966 s each on 16 vCPUs (AMD EPYC).", "r²SCAN+rVV10 force constants in VASP, 3 runs (100 atoms): 426 to 568 s each on 16 vCPUs (AMD EPYC, Intel Xeon).", "r²SCAN+rVV10 elastic constants in VASP, 6 runs (100 atoms): 888 to 1,367 s each on 16 vCPUs (AMD EPYC, Intel Xeon).", "HSE06 levels in VASP, 4 runs (100 atoms): 226 to 389 s each on 16 vCPUs (AMD EPYC, Intel Xeon).", "r²SCAN optical spectrum in VASP, 4 runs (100 atoms): 350 to 778 s each on 16 vCPUs (AMD EPYC, Intel Xeon).", "r²SCAN response to a field in VASP, with no result: 11,811 s on 16 vCPUs (AMD EPYC)."]}